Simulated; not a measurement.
{"material": "amorphous SiO₂/largely crystalline HfO₂ with an oxide layer of 75% Sc and 25% C", "family": "dipole layers between amorphous silica and largely crystalline hafnia", "design": {"dopant": "Sc", "codopant": "C", "share": 25}, "added_cations_1e14_per_cm2": {"C": 1.81, "Sc": 5.44}, "method": "Learned potentials made this structure. NEP89 quenched the two films, and PET-MAD relaxed them, and then, with every mass set to 25 u, melted the middle of the stack at 5000 K, held it at 3200 K for 4.5 ps, cooled it to 1400 K in 9 ps and then to 100 K, and relaxed it. r²SCAN at 500 eV (PAW, Γ point, dipole correction) then relaxed it for up to 12 steps, towards 0.12 eV/Å. Atoms tagged 0 stayed where the potentials put them, and those tagged 2 moved as one body. The undoped stacks' and crystalline oxides' values were calculated beforehand in the DFT code, with the same PAW files. A threshold shift is the vacuum step of a blank, which is the same stack with a layer of HfO₂, less this stack's. In trials with C alone, no chain of bonds joined the silica to the hafnia in 12 of 16 cells. The shift of such a cell is that of two separate faces with the oxide between them, and not of a bonded gate stack. About half of the carbon was free CO₂.", "check_against_measurements": "This method missed its check: for six elements, differences between mean shifts were 0.32 V off, where 0.25 was allowed and predicting no change gives 0.44. That supports a large change's direction, and not its size. The other quantities are unchecked. No measured shift was compared for C. Measured with Sc alone, in other stacks: −0.05 V for a whole film of its oxide, with fixed charge taken out (Adachi et al., ECS Transactions 11(4), 157, 2007).", "limits": "There is no silicon channel, gate metal or fixed charge, and the layer was put at the interface by hand. The potentials have no explicit long-range electrostatics. PET-MAD's energies favour large dipoles more than r²SCAN's do, so it probably exaggerates differences between layers. The slab's free faces can set its gap. The melt's height is fixed by an assumed volume for each oxide, which the added thickness mostly repeats.", "note": "This is one small glass. Its step scatters from glass to glass by 0.6 to 1.2 V, depending on the layer, so only the mean of many is a prediction. A state's shares are as the DFT code divides it among the atoms, and another division would give other shares.", "zero_of_the_shifts": "The blank only adds HfO₂ to HfO₂, which should shift nothing, yet its vacuum step lies 0.26 ± 0.05 V from that of the stack with no layer, for an unknown cause. So the zero of these shifts is unsure by about that much, and those from the blank were mostly more negative than the measured ones. This layer's mean shift is negative from the blank and positive from the stack with no layer, so the calculation doesn't show which way it moves a threshold.", "threshold_shift_of_all_cells_V": {"mean": -0.112, "standard_error": 0.085, "cells": 128, "mean_from_the_stack_with_no_layer": 0.152}, "r2SCAN": {"vacuum_step_hafnia_less_silica_eV": -1.199, "slab_gap_eV": 4.441, "highest_filled_state_shares": {"O": 0.95, "Si": 0.0, "Hf": 0.04, "Sc": 0.0, "C": 0.0}, "lowest_empty_state_shares": {"O": 0.26, "Si": 0.01, "Hf": 0.08, "Sc": 0.64, "C": 0.01}, "threshold_shift_V": -0.496, "largest_force_left_eV_per_angstrom": 0.067, "dopants": {"C": {"effective_coordination_number": 2.94, "oxygen_bond_angstrom": 1.28, "share_of_its_oxygens_on_Si": 0.0, "share_of_its_oxygens_on_Hf": 0.33}, "Sc": {"effective_coordination_number": 5.05, "oxygen_bond_angstrom": 2.073, "share_of_its_oxygens_on_Si": 0.17, "share_of_its_oxygens_on_Hf": 0.61}}, "Si_O_Si_bridges": 46, "oxygens_on_one_Si": 4, "O_O_bonds": 0}, "structure_from_the_learned_potentials": {"cell_angstrom": [10.5, 10.5, 29.0], "elements": "O O O O O Si Si O O O O O O O Si O O Si O O O Si Si Si Si O O Si O O O Si O Si O O O O O O O Si O O O Si O Si O O Si Si O O Si O Si O O Si Si O O O Si O Si O O Si O Si O O O O Hf Hf O Hf Hf O O O O O O O O Hf O O Hf Hf O Hf O Hf Hf O O O Hf O Hf Hf O Hf O Hf O O O O Hf O Hf Hf O Hf O Hf O Hf O O O O O O O O O O O O O O O Hf Hf Hf O O Sc O O Sc O Sc O O Sc O C Sc O O C Sc O O O O O", "tags": "000100001100000111100001011101001111100100100110101111101101001110011110211212212211111222212122211111211222112122121222111211122212112221212112111111111111111111111", "positions_angstrom": [[8.595, 2.858, 5.171], [7.49, 2.323, 7.482], [4.572, 2.184, 7.766], [5.461, 2.437, 12.411], [8.938, 7.068, 8.423], [7.246, 3.088, 6.073], [4.482, 1.883, 6.177], [7.182, 4.684, 6.355], [7.933, 3.149, 11.79], [4.981, 0.028, 9.221], [0.291, 10.341, 7.836], [3.583, 8.041, 5.72], [9.866, 8.601, 6.13], [5.073, 6.066, 6.284], [10.054, 2.414, 5.774], [10.076, 4.586, 11.438], [1.77, 5.873, 11.964], [4.998, 1.639, 9.25], [3.886, 2.244, 10.26], [5.875, 2.416, 5.493], [7.478, 7.368, 6.321], [3.532, 6.531, 6.324], [8.811, 2.454, 8.404], [4.583, 7.863, 11.849], [6.568, 6.095, 6.858], [8.803, 3.746, 9.315], [2.607, 10.036, 10.349], [3.93, 2.358, 11.882], [2.935, 6.519, 7.844], [3.333, 4.956, 9.971], [10.207, 0.818, 5.436], [3.209, 9.513, 6.307], [3.265, 3.764, 12.317], [9.129, 8.46, 11.19], [1.108, 10.102, 12.57], [3.247, 1.038, 12.477], [9.014, 1.153, 9.323], [2.65, 5.409, 5.51], [6.499, 6.269, 8.479], [6.422, 1.952, 10.03], [4.184, 0.282, 5.932], [2.167, 3.931, 6.051], [0.948, 5.785, 9.481], [8.343, 9.506, 7.949], [10.048, 2.59, 7.384], [7.704, 6.734, 9.487], [10.173, 9.861, 16.426], [9.527, 10.202, 8.846], [7.777, 5.585, 10.628], [0.786, 3.398, 5.348], [3.189, 5.198, 11.579], [2.573, 10.128, 11.978], [9.916, 9.449, 10.197], [4.466, 8.198, 10.222], [0.459, 5.884, 11.036], [2.064, 4.099, 7.685], [3.784, 9.455, 9.4], [3.474, 8.864, 12.522], [1.741, 9.798, 5.712], [8.629, 4.232, 10.831], [8.673, 8.107, 7.154], [3.147, 9.31, 7.91], [10.083, 7.18, 11.371], [5.966, 7.99, 12.672], [8.072, 10.253, 13.494], [3.262, 2.797, 5.646], [2.335, 5.307, 8.756], [7.722, 8.06, 10.443], [7.319, 0.65, 12.373], [6.803, 2.005, 11.632], [8.87, 9.077, 12.671], [0.245, 10.005, 6.246], [3.865, 2.748, 23.762], [2.407, 9.774, 19.772], [2.119, 4.608, 18.22], [1.423, 2.747, 23.822], [8.932, 1.024, 19.715], [2.573, 4.497, 23.397], [9.073, 7.996, 21.808], [8.794, 4.439, 16.455], [10.484, 6.246, 22.298], [9.114, 9.752, 23.758], [7.604, 6.272, 19.97], [4.954, 6.265, 20.111], [10.139, 6.219, 20.175], [4.973, 9.767, 20.155], [5.03, 4.455, 18.234], [9.113, 2.751, 23.76], [6.672, 2.749, 23.815], [2.572, 0.997, 23.396], [6.353, 0.999, 21.997], [7.503, 2.772, 16.46], [7.819, 4.498, 23.389], [3.523, 4.46, 19.646], [1.423, 9.745, 23.821], [10.486, 2.748, 22.292], [9.075, 1.005, 21.804], [0.855, 9.659, 18.339], [3.667, 1.009, 19.645], [7.67, 9.754, 20.041], [2.131, 0.511, 15.401], [0.82, 8.184, 14.814], [2.572, 7.996, 23.398], [7.657, 2.711, 19.618], [9.06, 1.171, 16.409], [5.234, 6.249, 22.288], [6.348, 4.499, 21.998], [7.819, 7.998, 23.39], [7.441, 8.019, 18.091], [6.238, 2.815, 18.221], [3.825, 0.999, 21.81], [2.159, 8.015, 17.824], [6.672, 6.249, 23.814], [3.866, 9.751, 23.768], [8.773, 7.964, 19.731], [3.824, 8.003, 21.811], [3.516, 8.022, 19.663], [7.822, 0.999, 23.388], [1.101, 0.998, 22.006], [10.488, 9.746, 22.291], [8.471, 6.224, 15.464], [8.797, 4.535, 19.766], [2.492, 0.391, 17.598], [5.235, 2.748, 22.289], [10.076, 2.866, 16.201], [10.208, 9.754, 20.074], [10.136, 2.813, 20.153], [1.099, 4.499, 22.011], [1.425, 6.246, 23.829], [3.868, 6.249, 23.765], [10.116, 7.949, 18.203], [6.673, 9.75, 23.816], [2.44, 2.57, 19.616], [3.682, 5.787, 16.122], [9.07, 4.505, 21.805], [3.821, 4.503, 21.808], [9.114, 6.248, 23.769], [5.181, 1.014, 18.162], [1.101, 7.993, 22.009], [6.293, 9.709, 18.583], [5.234, 9.75, 22.292], [6.162, 6.328, 18.476], [10.339, 1.104, 18.199], [6.35, 8.0, 21.999], [6.545, 7.657, 14.473], [4.287, 6.264, 12.051], [0.635, 6.24, 16.446], [0.963, 6.219, 18.533], [7.514, 4.765, 18.001], [2.21, 7.275, 15.884], [2.315, 2.365, 16.627], [5.88, 6.308, 16.166], [0.6, 10.095, 14.423], [9.166, 0.64, 14.352], [2.324, 1.124, 16.501], [9.794, 7.659, 16.098], [4.452, 7.587, 15.093], [7.784, 0.593, 17.912], [4.648, 6.52, 15.816], [0.972, 3.004, 18.185], [4.952, 2.711, 20.122], [7.268, 9.458, 14.676], [9.989, 4.577, 18.132], [4.952, 8.074, 18.211], [2.467, 6.344, 19.936]]}, "structure_after_r2SCAN": {"cell_angstrom": [10.5, 10.5, 29.0], "elements": "O O O O O Si Si O O O O O O O Si O O Si O O O Si Si Si Si O O Si O O O Si O Si O O O O O O O Si O O O Si O Si O O Si Si O O Si O Si O O Si Si O O O Si O Si O O Si O Si O O O O Hf Hf O Hf Hf O O O O O O O O Hf O O Hf Hf O Hf O Hf Hf O O O Hf O Hf Hf O Hf O Hf O O O O Hf O Hf Hf O Hf O Hf O Hf O O O O O O O O O O O O O O O Hf Hf Hf O O Sc O O Sc O Sc O O Sc O C Sc O O C Sc O O O O O", "tags": "000100001100000111100001011101001111100100100110101111101101001110011110211212212211111222212122211111211222112122121222111211122212112221212112111111111111111111111", "positions_angstrom": [[8.595, 2.858, 5.171], [7.49, 2.323, 7.482], [4.572, 2.184, 7.766], [5.434, 2.638, 12.347], [8.938, 7.068, 8.423], [7.246, 3.088, 6.073], [4.482, 1.883, 6.177], [7.182, 4.684, 6.355], [7.949, 3.104, 11.763], [4.993, 0.053, 9.241], [0.291, 10.341, 7.836], [3.583, 8.041, 5.72], [9.866, 8.601, 6.13], [5.073, 6.066, 6.284], [10.054, 2.414, 5.774], [10.066, 4.599, 11.438], [1.73, 5.928, 11.969], [4.957, 1.665, 9.245], [3.842, 2.269, 10.25], [5.875, 2.416, 5.493], [7.478, 7.368, 6.321], [3.532, 6.531, 6.324], [8.811, 2.454, 8.404], [4.45, 7.913, 11.804], [6.568, 6.095, 6.858], [8.82, 3.751, 9.306], [2.6, 10.15, 10.281], [3.896, 2.412, 11.869], [2.935, 6.519, 7.844], [3.314, 4.977, 9.992], [10.207, 0.818, 5.436], [3.209, 9.513, 6.307], [3.161, 3.782, 12.318], [9.088, 8.475, 11.164], [1.023, 10.367, 12.378], [3.34, 1.034, 12.469], [9.006, 1.15, 9.327], [2.65, 5.409, 5.51], [6.499, 6.269, 8.479], [6.376, 2.084, 9.951], [4.184, 0.282, 5.932], [2.167, 3.931, 6.051], [0.941, 5.801, 9.482], [8.343, 9.506, 7.949], [10.048, 2.59, 7.384], [7.701, 6.725, 9.481], [9.707, 10.253, 16.065], [9.527, 10.202, 8.846], [7.771, 5.57, 10.62], [0.786, 3.398, 5.348], [3.14, 5.228, 11.597], [2.518, 10.226, 11.904], [9.923, 9.411, 10.165], [4.38, 8.2, 10.178], [0.428, 5.913, 11.031], [2.064, 4.099, 7.685], [3.771, 9.498, 9.384], [3.268, 8.864, 12.418], [1.741, 9.798, 5.712], [8.632, 4.222, 10.822], [8.673, 8.107, 7.154], [3.147, 9.31, 7.91], [10.028, 7.191, 11.409], [5.823, 8.157, 12.599], [7.795, 10.322, 13.297], [3.262, 2.797, 5.646], [2.335, 5.307, 8.756], [7.688, 8.052, 10.432], [6.97, 0.585, 12.138], [6.716, 2.078, 11.545], [8.789, 9.239, 12.573], [0.245, 10.005, 6.246], [3.09, 3.11, 23.375], [1.677, 10.135, 19.435], [1.401, 4.981, 17.847], [0.648, 3.109, 23.436], [8.196, 1.364, 19.326], [1.798, 4.858, 23.01], [8.298, 8.358, 21.421], [8.104, 4.759, 16.092], [9.709, 6.608, 21.911], [8.338, 10.113, 23.372], [6.868, 6.626, 19.598], [4.202, 6.618, 19.738], [9.391, 6.585, 19.782], [4.232, 10.125, 19.753], [4.303, 4.806, 17.883], [8.338, 3.113, 23.374], [5.896, 3.11, 23.428], [1.796, 1.358, 23.009], [5.577, 1.361, 21.61], [6.856, 3.086, 16.113], [7.044, 4.86, 23.003], [2.79, 4.817, 19.276], [0.648, 10.107, 23.434], [9.711, 3.11, 21.905], [8.3, 1.367, 21.418], [0.172, 10.023, 17.989], [2.948, 1.367, 19.254], [6.919, 10.099, 19.664], [1.714, 0.89, 15.071], [0.342, 8.562, 14.502], [1.797, 8.357, 23.011], [6.924, 3.037, 19.217], [8.45, 1.491, 16.05], [4.459, 6.611, 21.901], [5.573, 4.861, 21.612], [7.044, 8.359, 23.003], [6.719, 8.354, 17.693], [5.518, 3.18, 17.824], [3.05, 1.361, 21.424], [1.476, 8.368, 17.489], [5.897, 6.611, 23.427], [3.09, 10.113, 23.381], [8.045, 8.319, 19.33], [3.048, 8.364, 21.424], [2.786, 8.376, 19.28], [7.047, 1.361, 23.001], [0.326, 1.359, 21.62], [9.712, 10.108, 21.905], [7.817, 6.591, 15.12], [8.069, 4.881, 19.379], [1.82, 0.79, 17.293], [4.46, 3.11, 21.902], [9.408, 3.221, 15.841], [9.462, 10.105, 19.69], [9.392, 3.18, 19.767], [0.324, 4.861, 21.624], [0.65, 6.608, 23.442], [3.093, 6.611, 23.378], [9.402, 8.332, 17.797], [5.898, 10.111, 23.429], [1.713, 2.933, 19.245], [3.037, 6.007, 15.612], [8.295, 4.866, 21.419], [3.046, 4.864, 21.421], [8.338, 6.61, 23.383], [4.502, 1.372, 17.777], [0.325, 8.355, 21.622], [5.577, 10.054, 18.192], [4.459, 10.111, 21.906], [5.441, 6.662, 18.13], [9.641, 1.473, 17.845], [5.575, 8.361, 21.612], [6.189, 7.78, 14.457], [4.235, 6.304, 12.071], [-0.023, 6.619, 16.07], [0.237, 6.589, 18.165], [6.803, 5.094, 17.634], [1.623, 7.569, 15.569], [1.655, 2.754, 16.287], [5.242, 6.414, 15.87], [0.188, 10.476, 14.096], [8.742, 0.958, 14.008], [1.74, 1.516, 16.176], [9.215, 8.095, 15.679], [3.963, 7.888, 14.872], [7.135, 0.859, 17.499], [4.042, 6.737, 15.454], [0.26, 3.37, 17.821], [4.216, 3.064, 19.739], [7.17, 9.529, 14.586], [9.278, 4.94, 17.75], [4.238, 8.397, 17.829], [1.72, 6.708, 19.577]]}, "run_times": ["melt and quench of 2 cells with the learned potential PET-MAD, 64 runs (165 atoms): 2,082 to 5,912 s each on 4 vCPUs (AMD EPYC, Intel Xeon).", "r²SCAN relaxation, 128 runs (165 atoms): 123 to 1,053 s each on 16 vCPUs (AMD EPYC, Intel Xeon).", "HSE06 single point, 4 runs (165 atoms): 531 to 640 s each on 16 vCPUs (AMD EPYC, Intel Xeon)."]}